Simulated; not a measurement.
{"formula": "BaSrNi2O6", "space_group": "P-6m2", "property": "second-order optical susceptibility", "method": {"name": "r²SCAN perturbation theory to third order, for the electrons at low frequency with the ions held, on the structure from r²SCAN+U (U = 2.4 eV on Ni)", "program": "The DFT code, with our own scripts for the figures over directions", "known_error": "In our tests on 17 crystals with gaps over 1.5 eV in r²SCAN, a main entry was typically 15% from the one measured with infrared light and at worst 3 times it, in NaNO₂, and small entries were far rougher."}, "notes": ["The response has local fields but no excitons, and keeps r²SCAN's own gap, which is about 1.7 eV on its k-mesh, though a mesh can miss the band edges.", "d is half of χ⁽²⁾, in Voigt's notation with x along a and z along c. Symmetry, and Kleinman's at low frequency, gives the entries that aren't listed, and all change sign in the inverted crystal.", "A powder's d is Kurtz and Perry's root mean square over orientations, which ignores phase matching. The largest d is a size, without its sign.", "Miller's ratio is the powder's d over the cube of the mean linear susceptibility.", "A direction in square brackets is a lattice vector's.", "The remaining notes are on the crystal's structure and ground state.", "In a compound of low-spin Fe, Co or Ni without moments, the gap in r²SCAN+U can be too wide as well as too narrow."], "values": {"powder_d_pm_per_V": 0.31, "largest_d_with_pump_and_harmonic_polarised_alike_pm_per_V": 0.45, "light_polarised_for_that_d": "along [1 −1 0]", "d_pm_per_V": {"d22": -0.45}, "refractive_indices_for_light_polarised": {"across c": 2.11, "along c": 2.82}, "miller_ratio_pm_per_V": 0.003}, "structure": {"cell": {"a": 5.527, "c": 4.759}, "sites": [["Ba", "1a", 0, 0, 0], ["Sr", "1d", "1/3", "2/3", 0.5], ["Ni", "2i", "2/3", "1/3", 0.2498], ["O", "3j", 0.5162, 0.4838, 0], ["O", "3k", 0.8164, 0.1836, 0.5]], "relaxed_in": "r²SCAN+U (U = 2.4 eV on Ni)", "starting_structure": "a calculated one, made by putting other elements into a structure from the Materials Project or the Crystallography Open Database and relaxing it with the learned potential PET-OMat"}, "ground_state": {"method": "r²SCAN+U", "program": "dft", "energy_above_hull_meV_per_atom": 21, "magnetic_order": "none"}, "notes_on_the_results": {"notes": ["A vibration at Γ is imaginary, at 38i cm⁻¹, so in r²SCAN+U the crystal would distort, unless zero-point motion or heat holds it. The values are for the structure as it stands.", "The third order and the refractive indices are calculated without the U, so their gap is usually narrower than the ground state's, and the electrons' response may be too large. With the U the electrons' mean linear susceptibility is 4.54, against 4.62 without it, which by Miller's rule would multiply χ⁽²⁾ by about 0.95. The tests that give the known error had no crystal that needs a U."]}, "run_times": {"this_property": ["r²SCAN DFPT Raman tensors and χ⁽²⁾ with their ground state (10 atoms, 80 k-points, further k-points of its own for the field's response): 45 s on 16 vCPUs (Intel Xeon)."]}}